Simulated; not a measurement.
{"formula": "C18H18N2O2", "space_group": "P-1", "property": "Bader charges", "method": {"name": "r²SCAN+rVV10, with Bader's analysis of the density", "program": "our DFT code", "known_error": "In our tests on over 100 crystals, our DFT code's and VASP's mean charges of an element differed by 0.01 e in the median, and by about 0.3 e at most, in perchlorates, where our DFT code's match a calculation with all the electrons."}, "notes": ["Sites are numbered by element in the order of the structure's list, and are given only where an element's atoms differ by 0.05 e or more.", "A Bader charge is not an oxidation state: in a salt it's usually smaller, and in an alloy it also counts how the atoms share the space.", "Our own script averages the atoms' charges, and gives any maximum of the density on a bond between two like atoms of a non-metal or metalloid to those atoms.", "The remaining notes are on the crystal's structure and ground state.", "In a crystal of molecules, the gap in r²SCAN+rVV10 was typically 35 to 45% narrower than by G₀W₀ in our tests."], "values": {"mean_charges_e": {"C": 0.18, "H": 0.11, "O": -1.25, "N": -1.32}, "charges_of_unlike_sites_e": {"C1": 0.0, "C2": -0.05, "C3": -0.03, "C4": -0.05, "C5": -0.03, "C6": 1.02, "C7": -0.04, "C8": 0.37, "C9": -0.02, "C10": -0.07, "C11": -0.01, "C12": -0.06, "C13": -0.06, "C14": 0.38, "C15": -0.04, "C16": 1.97, "C17": -0.01, "C18": -0.04, "H1": 0.08, "H2": 0.05, "H3": 0.04, "H4": 0.1, "H5": 0.06, "H6": 0.48, "H7": 0.09, "H8": 0.06, "H9": 0.06, "H10": 0.06, "H11": 0.04, "H12": 0.05, "H13": 0.05, "H14": 0.06, "H15": 0.06, "H16": 0.51, "H17": 0.05, "H18": 0.04, "O1": -1.22, "O2": -1.28}, "mean_basin_volumes_Å3": {"C": 10.1, "H": 6.1, "O": 17.8, "N": 14.5}}, "structure": {"cell": {"a": 7.441, "b": 8.742, "c": 11.394, "alpha": 95.87, "beta": 92.17, "gamma": 101.37}, "sites": [["C", "2i", 0.0127, 0.0078, 0.3069], ["C", "2i", 0.0393, 0.8696, 0.2332], ["C", "2i", 0.0257, 0.7321, 0.5363], ["C", "2i", 0.077, 0.2713, 0.7839], ["C", "2i", 0.1479, 0.2373, 0.4434], ["C", "2i", 0.161, 0.3692, 0.0954], ["C", "2i", 0.1664, 0.1101, 0.3654], ["C", "2i", 0.161, 0.9577, 0.6732], ["C", "2i", 0.1796, 0.8292, 0.5952], ["C", "2i", 0.238, 0.2242, 0.0705], ["C", "2i", 0.2549, 0.3164, 0.7358], ["C", "2i", 0.2761, 0.5192, 0.0649], ["C", "2i", 0.3141, 0.4741, 0.7158], ["C", "2i", 0.3712, 0.2113, 0.7071], ["C", "2i", 0.4071, 0.583, 0.3621], ["C", "2i", 0.4041, 0.014, 0.8346], ["C", "2i", 0.4624, 0.7389, 0.3425], ["C", "2i", 0.4805, 0.5235, 0.6673], ["H", "2i", 0.0276, 0.3686, 0.83], ["H", "2i", 0.0398, 0.6334, 0.4741], ["H", "2i", 0.1317, 0.1184, 0.0676], ["H", "2i", 0.1742, 0.8777, 0.1976], ["H", "2i", 0.2293, 0.6222, 0.1034], ["H", "2i", 0.2009, 0.8176, 0.8473], ["H", "2i", 0.2261, 0.5564, 0.7391], ["H", "2i", 0.2681, 0.3122, 0.4899], ["H", "2i", 0.3108, 0.2262, 0.9892], ["H", "2i", 0.2699, 0.5176, 0.9685], ["H", "2i", 0.3016, 0.0852, 0.35], ["H", "2i", 0.2753, 0.5433, 0.3978], ["H", "2i", 0.316, 0.8068, 0.5817], ["H", "2i", 0.3412, 0.2229, 0.1414], ["H", "2i", 0.3745, 0.8223, 0.3621], ["H", "2i", 0.3762, 0.8669, 0.9575], ["H", "2i", 0.4199, 0.5279, 0.0933], ["H", "2i", 0.476, 0.3544, 0.3466], ["O", "2i", 0.0124, 0.3655, 0.1386], ["O", "2i", 0.4571, 0.8964, 0.1168], ["N", "2i", 0.3207, 0.0537, 0.7345], ["N", "2i", 0.3305, 0.8758, 0.8733]], "relaxed_in": "r²SCAN+rVV10", "starting_structure": "a measured one from the Crystallography Open Database"}, "ground_state": {"method": "r²SCAN+rVV10", "program": "our DFT code", "energy_above_hull_meV_per_atom": 163, "magnetic_order": "none"}, "notes_on_the_results": {"notes": ["The remaining notes are on the crystal's structure and ground state.", "Its volume ends 5% smaller than in the measured structure from which it began. The calculation leaves out thermal and zero-point expansion."]}, "run_times": {"this_property": ["Our DFT code, r²SCAN+rVV10 single point with Bader charges (80 atoms, 60 k-points): 67 s on 16 vCPUs (Intel Xeon)."]}}